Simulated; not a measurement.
{"formula": "C22H28N6O8Zn", "space_group": "P-1", "property": "band gap under pressure", "method": {"name": "r²SCAN+rVV10, from cells of slightly less and more volume with the shape and atoms relaxed, at 0 K", "program": "dft", "known_error": "In our tests of r²SCAN on nine mostly stiff crystals without moments, the gap's dE/d ln V was on average 1.0 eV from the measured one and its dE/dP 7 meV per GPa, though a soft crystal's error per GPa can be many times that."}, "notes": ["Its molecules, chains or layers are only weakly bound to one another, so the modulus, and any slope per GPa, is rough.", "The remaining notes are on the crystal's structure and ground state.", "The gap in r²SCAN+rVV10 is typically 20 to 30% too narrow, by our tests."], "structure": {"cell": {"a": 6.164, "b": 6.92, "c": 13.536, "alpha": 89.47, "beta": 81.11, "gamma": 75.9}, "sites": [["N", "2i", 0.1626, 0.9905, 0.8522], ["N", "2i", 0.2308, 0.9446, 0.6912], ["N", "2i", 0.4364, 0.8893, 0.7214], ["H", "2i", 0.0088, 0.3386, 0.075], ["H", "2i", 0.0797, 0.4385, 0.202], ["H", "2i", 0.0666, 0.8349, 0.4183], ["H", "2i", 0.1098, 0.9404, 0.2349], ["H", "2i", 0.1356, 0.068, 0.407], ["H", "2i", 0.2136, 0.2999, 0.9904], ["H", "2i", 0.2552, 0.3901, 0.3499], ["H", "2i", 0.307, 0.6556, -0.0153], ["H", "2i", 0.268, 0.7585, 0.5688], ["H", "2i", 0.3382, 0.734, 0.0904], ["H", "2i", 0.3468, 0.986, 0.5444], ["H", "2i", 0.3852, 0.3421, 0.4703], ["H", "2i", 0.4376, 0.7023, 0.3768], ["H", "2i", 0.5143, 0.8892, 0.868], ["Zn", "1a", 0, 0, 0], ["C", "2i", 0.0097, 0.9914, 0.4432], ["C", "2i", 0.0253, 0.5167, 0.7263], ["C", "2i", 0.0519, 0.4841, 0.546], ["C", "2i", 0.0684, 0.0048, 0.7694], ["C", "2i", 0.0753, 0.4578, 0.3591], ["C", "2i", 0.2192, 0.9184, 0.5861], ["C", "2i", 0.257, 0.4324, 0.7208], ["C", "2i", 0.2828, 0.3924, 0.5418], ["C", "2i", 0.3699, 0.4088, 0.8124], ["C", "2i", 0.3834, 0.3675, 0.6273], ["C", "2i", 0.3877, 0.9192, 0.8191], ["O", "2i", 0.143, 0.234, 0.0465], ["O", "2i", 0.2498, 0.4815, 0.8951], ["O", "2i", 0.2893, 0.7765, 0.0249], ["O", "2i", 0.4253, 0.6815, 0.1974]], "relaxed_in": "r²SCAN+rVV10", "starting_structure": "a measured one from the Crystallography Open Database"}, "values": {"gap_slope_with_pressure_meV_per_GPa": -91.4, "gap_slope_with_log_volume_eV": 1.59, "least_direct_gap_slope_with_log_volume_eV": 1.59, "hydrostatic_bulk_modulus_GPa": 17.4}, "ground_state": {"method": "r²SCAN+rVV10", "program": "dft", "energy_above_hull_meV_per_atom": 160, "band_gap_eV": 3.02, "magnetic_order": "none"}, "notes_on_the_results": {"notes": ["With 2% less and more volume (steps of 0.02 in ln V), and the shape and atoms relaxed, the pressure changes by +0.37 and −0.33 GPa, which is a bulk modulus of 17.4 GPa. Each 1% of volume changes a by 0.97%, b by 0.37% and c by −0.05%, and the angles too.", "The r²SCAN+rVV10 gap changes by −32 meV when squeezed and by +32 meV when stretched, so dE/d ln V is 1.59 eV and dE/dP is −91.4 meV per GPa.", "The gap stays direct, so the least direct gap has nearly the same slope.", "The remaining notes are on the crystal's structure and ground state.", "Its volume ends 6% smaller than in the measured structure from which it began. The calculation leaves out thermal and zero-point expansion."]}, "run_times": {"this_property": ["r²SCAN+rVV10 relaxation in a fixed cell, 11 runs (65 atoms, 80 k-points): from 34 s (1 step) to 1.9 min (9 steps) on 16 vCPUs (AMD EPYC), summing to 14 min.", "r²SCAN+rVV10 single point with band energies, 3 runs (65 atoms, 24 k-points, bands at 62 k-points): 21 to 36 s each on 16 vCPUs (AMD EPYC), summing to 81 s.", "Together these used 4.1 vCPU-hours."]}}